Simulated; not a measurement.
{"formula": "RbTlVCl4", "space_group": "I4mm", "property": "electric field gradients and quadrupole couplings", "method": {"name": "r²SCAN+U+rVV10 (U = 1 eV on V)", "program": "dft", "known_error": "In our tests on 74 crystals, none a known magnet or with a U, 83 quadrupole couplings lay typically 10% from the measured ones, but small ones can be far off, and in four salts with nearly degenerate d orbitals Fe's Mössbauer splittings were mostly 1.6 to 3 times too large."}, "notes": ["The gradients are for atoms at rest. Vzz is the tensor's principal value of largest size. A coupling is the size of eQVzz/h, for the isotope's tabulated quadrupole moment Q (Stone, IAEA, INDC(NDS)-0833, 2021). A site's number counts its element's sites in the structure's order.", "Spin–orbit coupling is left out, which can move the gradients at and beside Tl. In our tests it moved some heavy elements' by next to nothing, and Bi's in Bi₂Se₃ by over half.", "We haven't compared a gradient at Tl with measurement, so the known error doesn't cover it.", "The gradients are those of the magnetic state, whose order, uneven filling of the orbitals or slight distortion can give a site a gradient or an asymmetry that the structure's symmetry forbids. Where it makes a site's atoms differ, the largest is given. An NQR line leaves out the hyperfine field of that order, which would split it.", "The remaining notes are on the crystal's structure and ground state.", "In our tests on five chlorides and bromides, the gap in r²SCAN with a U was up to 1.5 eV too narrow.", "With spin–orbit coupling a gap in r²SCAN+U+rVV10 is usually too narrow, so it needn't be nearer the real one than the gap without.", "r²SCAN+U+rVV10 can choose the wrong magnetic order, or give one to a crystal that really has none."], "values": {"sites": {"Rb": {"Vzz_1e21_V_per_m2": -1.01, "asymmetry": 0.0, "isotope": "87Rb", "quadrupole_coupling_size_MHz": 3.27, "highest_NQR_line_MHz": 1.63}, "Tl": {"Vzz_1e21_V_per_m2": -2.4, "asymmetry": 0.0}, "V": {"Vzz_1e21_V_per_m2": -1.22, "asymmetry": 0.0, "isotope": "51V", "quadrupole_coupling_size_MHz": 1.54, "highest_NQR_line_MHz": 0.329}, "Cl1": {"Vzz_1e21_V_per_m2": 6.44, "asymmetry": 0.0, "Vzz_axis": "along c (towards a neighbouring V)", "isotope": "35Cl", "quadrupole_coupling_size_MHz": 12.7, "highest_NQR_line_MHz": 6.36}, "Cl2": {"Vzz_1e21_V_per_m2": 4.27, "asymmetry": 0.0, "Vzz_axis": "along c (towards a neighbouring V)", "isotope": "35Cl", "quadrupole_coupling_size_MHz": 8.43, "highest_NQR_line_MHz": 4.22}, "Cl3": {"Vzz_1e21_V_per_m2": 8.93, "asymmetry": 0.13, "Vzz_axis": "at right angles to c (towards a neighbouring V)", "isotope": "35Cl", "quadrupole_coupling_size_MHz": 17.6, "highest_NQR_line_MHz": 8.85}}}, "structure": {"cell": {"a": 4.919, "c": 15.935}, "sites": [["Rb", "2a", 0, 0, 0], ["Tl", "2a", 0, 0, 0.2858], ["V", "2a", 0, 0, 0.6436], ["Cl", "2a", 0, 0, 0.4859], ["Cl", "2a", 0, 0, 0.8001], ["Cl", "4b", 0, 0.5, 0.145]], "relaxed_in": "r²SCAN+U+rVV10 (U = 1 eV on V)", "starting_structure": "a calculated one from the Alexandria database"}, "ground_state": {"method": "r²SCAN+U+rVV10", "program": "dft", "energy_above_hull_meV_per_atom": 33, "magnetic_order": "antiferromagnetic"}, "notes_on_the_results": {"notes": ["By Löwdin's projections, Cl1's p orbital along the axis of Vzz holds 1.78 electrons, and the two across it 1.94 each on average; Cl2's p orbital along the axis of Vzz holds 1.83 electrons, and the two across it 1.87 each on average; Cl3's p orbital along the axis of Vzz holds 1.76 electrons, and the two across it 1.90 each on average. These counts move charge from anions to cations, so they compare only between sites with like neighbours, and to about 0.03 electron. In our tests an imbalance of under 0.2 electron followed the gradient poorly."]}, "run_times": {"this_property": ["r²SCAN+U+rVV10 single point with electric field gradients (14 atoms, 120 k-points, spin-polarised): 37 s on 16 vCPUs (Intel Xeon).", "r²SCAN+U+rVV10 single point (14 atoms, 120 k-points, spin-polarised): 46 s on 16 vCPUs (Intel Xeon).", "Together these used 22 vCPU-minutes."]}}